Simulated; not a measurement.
{"formula": "Ti2Co2BiSb", "space_group": "Pm", "property": "band gap", "method": {"name": "HSE06, without phonons or spin–orbit coupling, but for the values that name the coupling", "program": "dft", "known_error": "In our tests on eight compounds of Cr, Fe, Co or Ni without moments, HSE06's gap was always wider than the measured one, by 0.5 to 2.3 eV, about as much as it lay above plain r²SCAN's."}, "notes": ["The change that spin–orbit coupling makes to the gap is from HSE06 made self-consistent with it.", "Coordinates of k are in the reciprocal axes of the conventional cell.", "The remaining notes are on the crystal's structure and ground state.", "r²SCAN puts the magnetic metals Cr, Fe and Co too low in energy beside many of their compounds, so one that has been made can seem unstable, most of all where that element is among its competing phases."], "values": {"band_gap_eV": 1.25, "gap_type": "direct", "valence_top_at": "Γ", "conduction_bottom_at": "Γ", "least_direct_gap_eV": 1.25, "band_gap_with_spin_orbit_eV": 1.21, "least_direct_gap_with_spin_orbit_eV": 1.21}, "structure": {"cell": {"a": 10.252, "b": 4.182, "c": 10.267, "beta": 109.5}, "sites": [["Ti", "1a", 0, 0, 0], ["Ti", "1a", 0.2448, 0, 0.7509], ["Ti", "1a", 0.4966, 0, 0.5038], ["Ti", "1a", 0.7462, 0, 0.2584], ["Ti", "1b", 0.1218, 0.5, 0.3845], ["Ti", "1b", 0.3713, 0.5, 0.1278], ["Ti", "1b", 0.6197, 0.5, 0.8759], ["Ti", "1b", 0.8744, 0.5, 0.6261], ["Co", "1a", 0.0015, 0, 0.752], ["Co", "1a", 0.2444, 0, 0.5075], ["Co", "1a", 0.5018, 0, 0.2585], ["Co", "1a", 0.7463, 0, 0.0022], ["Co", "1b", 0.1236, 0.5, 0.1221], ["Co", "1b", 0.3678, 0.5, 0.8736], ["Co", "1b", 0.6161, 0.5, 0.6236], ["Co", "1b", 0.8725, 0.5, 0.3853], ["Bi", "1a", 0.2466, 0, 0.2548], ["Bi", "1a", 0.4962, 0, 0.0034], ["Bi", "1a", 0.7476, 0, 0.7519], ["Bi", "1b", 0.873, 0.5, 0.1297], ["Sb", "1a", 0.9965, 0, 0.504], ["Sb", "1b", 0.1225, 0.5, 0.876], ["Sb", "1b", 0.371, 0.5, 0.6283], ["Sb", "1b", 0.6213, 0.5, 0.3796]], "relaxed_in": "r²SCAN", "starting_structure": "a calculated one from the Open Quantum Materials Database"}, "ground_state": {"method": "r²SCAN", "program": "dft", "energy_above_hull_meV_per_atom": 2, "band_gap_eV": 1.08, "band_gap_with_spin_orbit_eV": 1.05, "magnetic_order": "none"}, "notes_on_the_results": {"notes": ["The conduction bands are as low at the zone-boundary point k = (0, 0.5, 0), to within 0.01 eV."]}, "run_times": {"this_property": ["HSE06 single point with band energies (24 atoms, 48 k-points, bands at 6 k-points): 92 s on 32 vCPUs (AMD EPYC).", "HSE06 single point (24 atoms, 12 k-points): 28 s on 16 vCPUs (AMD EPYC).", "HSE06+SOC single point (24 atoms, 12 k-points): 3.1 min on 32 vCPUs (AMD EPYC).", "Together these used 2.6 vCPU-hours."]}}